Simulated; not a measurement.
{"formula": "Mg4Ta2O9", "space_group": "P-3c1", "property": "an insulator's quasiparticle gap, as photoemission measures it", "method": {"name": "G₀W₀, starting from the crystal as relaxed in r²SCAN", "program": "dft", "settings": {"start": "r²SCAN"}, "as_run": ["G₀W₀ from r²SCAN, by the DFT code, on the structure that r²SCAN relaxed in the DFT code, with the screening's full dependence on frequency and without spin–orbit coupling or phonons."], "by_quantity": ["band gap, least direct gap: G₀W₀ from r²SCAN"], "in_general": "One step of many-body perturbation theory corrects a starting functional's band edges for screened exchange and correlation. Excitons, phonons and spin–orbit coupling, which usually lower absorption edges, are left out. Started from r²SCAN it averaged 0.1 eV above 24 simple solids' measured gaps, and started from HSE06 0.3, scattering by 0.2. From r²SCAN, shallow filled d levels left gaps too narrow, by 1.4 eV in CuCl and 0.5 in ZnO, probably partly because our basis is incomplete. The DFT code calculates the quasiparticle levels. Our own scripts extrapolate them in plane waves and k-points, interpolate the corrections onto the crystal's denser bands, and for heavy atoms may estimate spin–orbit coupling from its effect in r²SCAN."}, "notes": ["G₀W₀ from r²SCAN, by the DFT code, on the structure that r²SCAN relaxed in the DFT code, with the screening's full dependence on frequency and without spin–orbit coupling or phonons."], "values": {"band_gap_by_G₀W₀_from_r²SCAN_in_eV": 6.94, "least_direct_gap_by_G₀W₀_from_r²SCAN_in_eV": 6.94, "excess_of_the_least_direct_gap_over_the_band_gap_by_G₀W₀_from_r²SCAN_in_eV": 0}, "structure": {"cell": {"a": 5.155, "c": 14.029}, "sites": [["Mg", "4d", "1/3", "2/3", 0.0162], ["Mg", "4d", "1/3", "2/3", 0.3094], ["Ta", "4c", 0, 0, 0.1427], ["O", "6f", 0.2885, 0, 0.25], ["O", "12g", 0.0287, 0.3467, 0.9153]], "relaxed_in": "r²SCAN", "starting_structure": "a measured one from the Crystallography Open Database"}, "notes_on_the_results": {"notes": ["Band gap by G₀W₀: 6.94 eV, direct, at Γ. Other k-points, in another valley or along a flat band, lie so near an edge in energy that whether the gap is direct is too close to tell. Taken at face value, the valence band is 0.02 eV lower at K than at Γ.", "In r²SCAN, G₀W₀'s two edge states lie 4.85 eV apart. With bare exact exchange in place of r²SCAN's exchange and correlation they would lie 15.1 eV apart, so screening takes back 8.2 eV. The quasiparticles' weights Z are 0.79 at the top and 0.83 at the bottom.", "Convergence: 24 k-points, with the screening and the empty bands cut off at 100 eV, give an unconverged 6.57 eV. Extrapolating the mesh, from 9 and 24 points, changes that by 0.00 eV. Extrapolating the basis, by runs with harder PAW files and cutoffs of up to 260 eV on a coarser mesh, and by a remainder that is fitted to higher cutoffs in small cells, changes it by +0.37 eV. The numerical error is about ±0.08 eV, mostly from the basis.", "Spin–orbit coupling narrows r²SCAN's gap by 0.06 eV, and with its effect on each edge G₀W₀ would give about 6.88 eV."], "on_the_method": {"caveats": ["The numerical error is about ±0.08 eV, mostly from the basis."], "uncertainty_of_the_calculation": {"band gap": "0.08 eV"}}}, "run_times": {"this_calculation": ["G₀W₀@r²SCAN quasiparticle energies with their ground state, 3 runs (30 atoms): from 93 s (4 k-points, 853 bands, 100 eV screening cutoff) to 3.0 min (9 k-points, 853 bands, 100 eV screening cutoff) on 4 vCPUs (AMD EPYC), summing to 7.5 min.", "G₀W₀@r²SCAN quasiparticle energies with their ground state, 2 runs (30 atoms): 5.7 min (4 k-points, 1,702 bands, 165 eV screening cutoff) and 10 min (24 k-points, 853 bands, 100 eV screening cutoff) on 16 vCPUs.", "G₀W₀@r²SCAN quasiparticle energies with their ground state (30 atoms, 4 k-points, 3,222 bands, 260 eV screening cutoff): 6.6 min on 60 vCPUs (AMD EPYC).", "r²SCAN single point with band energies (30 atoms, 36 k-points, bands at 4 k-points): 7 s on 4 vCPUs (AMD EPYC).", "r²SCAN+SOC single point with band energies (30 atoms, 36 k-points, with a search for the band edges over many further k-points): 2.8 min on 16 vCPUs (AMD EPYC).", "Together these used 12 vCPU-hours."]}}